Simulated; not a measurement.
{"formula": "Nb6RuAu", "space_group": "Pm-3", "property": "plasma frequency and Fermi velocity", "method": {"name": "r²SCAN", "program": "The DFT code and BoltzTraP2 26.3.1", "known_error": "In our tests on 28 metals, its plasma frequencies missed the measured ones by 13% in the median and were mostly too high, most of all in the magnets Fe and FeSn, at 1.7 and 2.6 times the measured."}, "notes": ["BoltzTraP2 interpolated the bands from 4255 irreducible k-points. The sums over the Fermi surface are at 300 K, without spin–orbit coupling. The plasma frequency is Drude's, unscreened. All electrons are taken to have one mean free path λ, which isn't calculated. Correlations that make electrons heavier are left out."], "structure": {"cell": {"a": 5.178}, "sites": [["Nb", "6f", 0.2449, 0, 0.5], ["Ru", "1a", 0, 0, 0], ["Au", "1b", 0.5, 0.5, 0.5]], "relaxed_in": "r²SCAN", "starting_structure": "a calculated one, made by putting other elements into a structure from the Materials Project or the Crystallography Open Database and relaxing it with the learned potential PET-OMat"}, "values": {"plasma_frequency_eV": 3.04, "rms_fermi_velocity_1e5_m_per_s": 3.15, "resistivity_times_mean_free_path_1e-16_ohm_m2": 18.2}, "ground_state": {"method": "r²SCAN", "program": "dft", "energy_above_hull_meV_per_atom": 0, "magnetic_order": "none"}, "notes_on_the_results": {"notes": ["On their own k-mesh, these sums have 0.62 states per eV and atom at the Fermi level."]}, "run_times": {"this_property": ["r²SCAN single point with band energies, 2 runs (8 atoms, 432 k-points): 11 s (bands at 45 k-points) and 13 s (bands at 90 k-points) on 4 vCPUs (AMD EPYC).", "r²SCAN single point with band energies, 11 runs (8 atoms, 432 k-points): from 8 s (bands at 320 k-points) to 25 s (bands at 1,419 k-points) on 16 vCPUs (AMD EPYC), summing to 2.9 min.", "BoltzTraP2, band interpolation and Boltzmann transport, 5 runs (8 atoms): from 4 s (6 bands, 90 irreducible k-points) to 28 s (6 bands, 1,482 irreducible k-points) on 4 vCPUs, summing to 51 s.", "BoltzTraP2, band interpolation and Boltzmann transport (8 atoms, 7 bands, 4,255 irreducible k-points): 1.7 min on 32 vCPUs (Intel Xeon).", "Together these used 1.8 vCPU-hours."]}}